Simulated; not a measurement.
{"material": "P-6m2 MoP(10-10) on Fm-3m NiSi₂(111)", "family": "joints between two conductors", "design": {"substrate": "NiSi2", "film": "MoP", "fit": 1}, "method": "One abrupt interface between two stoichiometric slabs in vacuum, at 0 K, with the film strained to the substrate. Indices are on the axes of each space group's standard setting. Each crystal was relaxed beforehand in r²SCAN+rVV10 in VASP. The learned potential PET-MAD ranked its faces and endings, and with D3 chose the arrangement, and but for magnetic metals and some other magnets set the film's thinning and inner displacements and each slab's far face, which DFT holds as they are. r²SCAN+rVV10 in our DFT code (PAW, 480 eV, dipole correction) relaxed up to 6 Å on each side of the interface, and the same atoms of each slab alone, for up to three pairs of endings. The values are those of the pair with the highest work of separation less the cost of its two cuts, which is the potential's less what the bare slabs gain in DFT.", "check_against_measurements": {"summary": "The works were compared with published values for 30 pairs. The 6 pairs of solid elements, whose values rest on estimated surface energies, were 0.27 J/m² off (root mean square), but the 24 of a metal on a carbide, nitride or boride, mostly measured as liquid drops and then raised by 28% (the median by which the solid metals' calculated surface energies exceed their liquids' measured surface tensions), were 1.3 J/m² too high on average, and their differences hardly beat predicting none (1.15 against 1.26 J/m²). The work functions of 41 faces, nearly all of elements, were 0.31 eV off, and 0.11 eV too low on average. Works between other compounds, and the distance, are unchecked. About a fifth of the library was added after this comparison: most of its magnets, ordered alloys and semimetals, every crystal of over 24 atoms, and those with Pr, Nd or a noble gas.", "properties": {"work of separation": {"bar": "missed, with an error in a change of 1.18 J/m², against a bar of 0.45 and 1.44 for predicting no change", "least_change_taken_as_resolved": "1.45 J/m²"}, "contact potential": {"bar": "missed, with an error in a change of 0.41 eV, against a bar of 0.30 and 0.82 for predicting no change", "least_change_taken_as_resolved": "0.45 eV"}}}, "warnings": ["Nothing tests how far the two crystals would react in time, or whether this interface could be grown. Other faces, endings or oxygen contents can give very different values."], "substrate": {"formula": "NiSi2", "space_group": "Fm-3m", "lattice_lengths_A": [5.375, 5.375, 5.375], "face": "(111)", "cells_in_the_ending": 1, "outer_planes_before_relaxing": "Si, Ni at 0.8 Å, Si at 1.6 Å", "on_the_relaxed_bare_face": "each element's outermost atom lies at a depth of 0.0 Å for Si and 0.7 Å for Ni", "bare_work_function_eV": 4.65}, "film": {"formula": "MoP", "space_group": "P-6m2", "lattice_lengths_A": [3.229, 3.229, 3.18], "face": "(10-10)", "cells_in_the_ending": 1, "outer_planes_before_relaxing": "P, Mo at 0.9 Å, P at 2.8 Å", "on_the_relaxed_bare_face": "each element's outermost atom lies at a depth of 0.0 Å for P and 1.0 Å for Mo", "note": "The lattice lengths are the unstrained crystal's, and the bare levels the strained film's.", "bare_work_function_eV": 5.43}, "fit": "6 cells of MoP(10-10) on 5 of NiSi₂(111), with [1-210] along [1-21], in 62.5 Å² and 120 atoms; the film is strained by +1.9% and −0.4% in the plane and −0.2% along its normal", "values": {"work_of_separation_J_per_m2": 1.86, "shortest_distance_across_A": 2.23, "contact_potential_eV": 0.78}, "standard_errors": {}, "definitions": {"work_of_separation_J_per_m2": "The energy to part the interface into two relaxed slabs, with the film still strained.", "shortest_distance_across_A": "The shortest distance between an atom of the substrate and one of the film.", "contact_potential_eV": "The film's work function less the substrate's, on the bare faces that join."}, "search": ["the learned potential PET-MAD, with D3's dispersion, relaxed 32 placings, and has a work of separation of 2.39 J/m² for this one", "NiSi₂ ends, before relaxing and in one cell of its face, in Si, Ni at 0.8 Å, Si at 1.6 Å", "MoP ends, before relaxing and in one cell of its face, in P, Mo at 0.9 Å, P at 2.8 Å"], "other_endings": [], "bonding": "shortest distance across 2.23 Å (P–Si, the film's atom first); contacts within 1.17 times their covalent radii and 0.7 Å of both atoms' shortest: P–Si 8.0 per nm² at 2.23–2.41 Å, P–Ni 4.8 per nm² at 2.33–2.47 Å, Mo–Si 3.2 per nm² at 2.72–2.73 Å", "structure": {"cell_A": [[0.0, 6.582, 0.0], [-9.501, -3.291, 0.0], [0.0, 0.0, 38.4]], "symbols": "Si Ni Si Si Ni Si Si Ni Si Si Ni Si Si Ni Si Si Ni Si Si Ni Si Si Ni Si Si Ni Si Si Ni Si Si Ni Si Si Ni Si Si Ni Si Si Ni Si Si Ni Si Si Ni Si Si Ni Si Si Ni Si Si Ni Si Si Ni Si Mo P Mo P Mo P Mo P Mo P Mo P Mo P Mo P Mo P Mo P Mo P Mo P Mo P Mo P Mo P Mo P Mo P Mo P Mo P Mo P Mo P Mo P Mo P Mo P Mo P Mo P Mo P Mo P Mo P Mo P", "substrate_atoms": 60, "positions_from_the_learned_potential_A": [[-7.6, 2.2, 6.94], [-7.6, 0.0, 7.7], [-5.7, 1.1, 8.42], [-7.6, 0.0, 9.99], [-5.7, 1.1, 10.79], [-7.6, 2.2, 11.54], [-5.73, 1.09, 13.08], [-7.65, 2.18, 13.88], [-7.58, 0.0, 14.7], [-7.64, 2.2, 16.23], [-7.51, 0.03, 17.09], [-5.61, 1.33, 17.82], [-3.8, 2.2, 6.94], [-3.8, 0.0, 7.7], [-1.9, 1.1, 8.42], [-3.8, 0.0, 9.99], [-1.9, 1.1, 10.79], [-3.8, 2.2, 11.54], [-1.88, 1.09, 13.08], [-3.8, 2.16, 13.8], [-3.8, 0.01, 14.68], [-3.8, 2.18, 16.11], [-3.8, 0.04, 17.07], [-1.99, 1.33, 17.82], [-5.7, -1.09, 6.94], [-5.7, 3.3, 7.7], [-3.8, 4.39, 8.42], [-5.7, 3.29, 9.99], [-3.8, 4.39, 10.79], [-5.7, -1.1, 11.54], [-3.8, 4.4, 13.09], [-5.69, -1.07, 13.87], [-5.7, 3.28, 14.47], [-5.68, -1.05, 16.24], [-5.7, 3.29, 16.64], [-3.8, 4.29, 17.49], [-0.0, 2.2, 6.94], [-0.0, 0.0, 7.7], [-7.6, -2.19, 8.42], [-0.0, 0.0, 9.99], [-7.6, -2.19, 10.79], [-0.0, 2.2, 11.54], [-7.59, -2.2, 13.1], [-9.46, -1.11, 13.88], [-0.02, 0.0, 14.7], [-9.46, -1.09, 16.23], [-0.09, 0.03, 17.09], [-7.54, -2.26, 17.61], [-1.9, 5.49, 6.94], [-1.9, 3.3, 7.7], [-0.0, 4.39, 8.42], [-1.9, 3.29, 9.99], [-0.0, 4.39, 10.79], [-1.9, 5.49, 11.54], [-0.01, 4.38, 13.1], [-1.91, 5.51, 13.87], [-1.9, 3.28, 14.46], [-1.92, 5.53, 16.24], [-1.9, 3.29, 16.64], [-0.06, 4.32, 17.6], [-2.22, 5.28, 31.46], [-3.8, 3.63, 30.78], [-2.22, 3.64, 28.87], [-3.8, 1.99, 27.96], [-2.21, 5.28, 26.09], [-3.8, 3.64, 25.17], [-2.22, 3.63, 23.31], [-3.8, 1.98, 22.32], [-2.2, 1.94, 20.45], [-3.8, 3.71, 19.63], [-2.22, 1.99, 31.46], [-3.8, 0.34, 30.78], [-2.22, 0.35, 28.87], [-3.8, -1.3, 27.96], [-2.21, 1.99, 26.09], [-3.8, 0.35, 25.17], [-2.22, 0.35, 23.3], [-3.8, -1.3, 22.41], [-2.19, 5.33, 20.62], [-3.8, 0.26, 19.43], [-5.38, -1.3, 31.46], [-6.97, 3.63, 30.78], [-5.38, 3.64, 28.87], [-6.97, 1.99, 27.96], [-5.38, -1.3, 26.09], [-6.97, 3.64, 25.17], [-5.37, 3.63, 23.31], [-6.93, 1.98, 22.4], [-5.39, 1.94, 20.45], [-6.98, 3.69, 19.69], [-5.38, 1.99, 31.46], [-6.97, 0.34, 30.78], [-5.38, 0.35, 28.87], [-6.97, -1.3, 27.96], [-5.38, 1.99, 26.09], [-6.97, 0.35, 25.17], [-5.37, 0.35, 23.3], [-6.97, -1.3, 22.44], [-5.4, -1.26, 20.62], [-7.05, 0.29, 19.51], [-8.55, -1.3, 31.46], [-0.63, 0.34, 30.78], [-8.55, -2.94, 28.87], [-0.63, 5.28, 27.96], [-8.55, -1.3, 26.09], [-0.63, 0.35, 25.17], [-8.55, -2.95, 23.32], [-0.63, 5.28, 22.44], [-8.51, 1.99, 20.65], [-0.55, 0.29, 19.5], [-8.55, 1.99, 31.46], [-0.63, 3.63, 30.78], [-8.55, 0.35, 28.87], [-0.63, 1.99, 27.96], [-8.55, 1.99, 26.09], [-0.63, 3.64, 25.17], [-8.55, 0.34, 23.32], [-0.67, 1.98, 22.4], [-8.58, -1.3, 20.65], [-0.62, 3.69, 19.68]], "relaxed_positions_A": [[-7.6, 2.2, 6.94], [-7.6, 0.0, 7.7], [-5.7, 1.1, 8.42], [-7.6, 0.0, 9.99], [-5.7, 1.1, 10.79], [-7.6, 2.2, 11.54], [-5.72, 1.1, 13.09], [-7.65, 2.19, 13.88], [-7.57, 0.02, 14.74], [-7.62, 2.23, 16.25], [-7.51, 0.06, 17.09], [-5.61, 1.33, 17.87], [-3.8, 2.2, 6.94], [-3.8, 0.0, 7.7], [-1.9, 1.1, 8.42], [-3.8, 0.0, 9.99], [-1.9, 1.1, 10.79], [-3.8, 2.2, 11.54], [-1.87, 1.1, 13.1], [-3.8, 2.17, 13.81], [-3.8, 0.02, 14.73], [-3.79, 2.21, 16.14], [-3.79, 0.06, 17.11], [-1.99, 1.33, 17.87], [-5.7, -1.09, 6.94], [-5.7, 3.3, 7.7], [-3.8, 4.39, 8.42], [-5.7, 3.29, 9.99], [-3.8, 4.39, 10.79], [-5.7, -1.1, 11.54], [-3.8, 4.4, 13.1], [-5.68, -1.06, 13.88], [-5.71, 3.29, 14.53], [-5.68, -1.03, 16.27], [-5.7, 3.32, 16.72], [-3.8, 4.33, 17.55], [-0.0, 2.2, 6.94], [-0.0, 0.0, 7.7], [-7.6, -2.19, 8.42], [-0.0, 0.0, 9.99], [-7.6, -2.19, 10.79], [-0.0, 2.2, 11.54], [-7.58, -2.19, 13.1], [-9.45, -1.1, 13.88], [-0.02, 0.01, 14.74], [-9.46, -1.06, 16.25], [-0.08, 0.06, 17.1], [-7.57, -2.21, 17.66], [-1.9, 5.49, 6.94], [-1.9, 3.3, 7.7], [-0.0, 4.39, 8.42], [-1.9, 3.29, 9.99], [-0.0, 4.39, 10.79], [-1.9, 5.49, 11.54], [-0.01, 4.39, 13.1], [-1.91, 5.52, 13.88], [-1.89, 3.29, 14.53], [-1.91, 5.56, 16.27], [-1.89, 3.32, 16.72], [-0.02, 4.37, 17.66], [-2.21, 5.29, 31.53], [-3.8, 3.65, 30.85], [-2.21, 3.65, 28.94], [-3.8, 2.0, 28.03], [-2.21, 5.3, 26.16], [-3.8, 3.65, 25.24], [-2.22, 3.63, 23.36], [-3.8, 1.99, 22.39], [-2.21, 1.93, 20.52], [-3.79, 3.73, 19.69], [-2.21, 2.0, 31.53], [-3.8, 0.35, 30.85], [-2.21, 0.36, 28.94], [-3.8, -1.29, 28.03], [-2.21, 2.0, 26.16], [-3.8, 0.36, 25.24], [-2.22, 0.37, 23.37], [-3.8, -1.28, 22.48], [-2.18, 5.35, 20.66], [-3.79, 0.26, 19.43], [-5.38, -1.29, 31.53], [-6.96, 3.65, 30.85], [-5.38, 3.65, 28.94], [-6.97, 2.0, 28.03], [-5.38, -1.29, 26.16], [-6.96, 3.65, 25.24], [-5.37, 3.63, 23.36], [-6.94, 2.0, 22.45], [-5.38, 1.93, 20.52], [-6.96, 3.69, 19.71], [-5.38, 2.0, 31.53], [-6.96, 0.35, 30.85], [-5.38, 0.36, 28.94], [-6.97, -1.29, 28.03], [-5.38, 2.0, 26.16], [-6.96, 0.36, 25.24], [-5.37, 0.37, 23.37], [-6.96, -1.29, 22.5], [-5.41, -1.23, 20.66], [-7.04, 0.3, 19.51], [-8.55, -1.29, 31.53], [-0.63, 0.35, 30.85], [-8.55, -2.93, 28.94], [-0.63, 5.3, 28.03], [-8.55, -1.29, 26.16], [-0.63, 0.36, 25.24], [-8.55, -2.94, 23.38], [-0.63, 5.3, 22.5], [-8.51, 2.01, 20.67], [-0.55, 0.29, 19.51], [-8.55, 2.0, 31.53], [-0.63, 3.65, 30.85], [-8.55, 0.36, 28.94], [-0.63, 2.0, 28.03], [-8.55, 2.0, 26.16], [-0.63, 3.65, 25.24], [-8.54, 0.36, 23.38], [-0.65, 2.0, 22.45], [-8.59, -1.29, 20.67], [-0.63, 3.7, 19.7]], "largest_force_eV_per_A": 0.018}, "run_times": ["structure search with the learned potential PET-MAD and D3 (120 atoms): 127 s on 16 vCPUs (Intel Xeon).", "r²SCAN+rVV10 relaxation of a slab in our DFT code, 3 runs (60 to 120 atoms): 55 to 241 s each on 16 vCPUs (AMD EPYC).", "r²SCAN+rVV10 single point of a slab in our DFT code, 3 runs (60 to 120 atoms): 37 to 221 s each on 16 vCPUs (AMD EPYC)."]}